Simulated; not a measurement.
{"formula": "CuPO3F·2H2O", "space_group": "P2_1/c", "property": "band gap and magnetic moments under pressure", "method": {"name": "r²SCAN+rVV10, from cells of slightly less and more volume with the shape and atoms relaxed, at 0 K", "program": "dft", "known_error": "In our tests of r²SCAN on nine mostly stiff crystals without moments, the gap's dE/d ln V was on average 1.0 eV from the measured one and its dE/dP 7 meV per GPa, though a soft crystal's error per GPa can be many times that, and those tests say nothing of a magnet's slopes."}, "notes": ["Its molecules, chains or layers are only weakly bound to one another, so the modulus, and any slope per GPa, is rough.", "The remaining notes are on the crystal's structure and ground state.", "Without a U, the gap in r²SCAN+rVV10 of a compound with moments on an open d shell can be several times too narrow.", "r²SCAN+rVV10 can choose the wrong magnetic order, or give one to a crystal that really has none."], "caution": "Some of these results are doubtful; see the notes after them.", "structure": {"cell": {"a": 7.516, "b": 7.676, "c": 9.07, "beta": 113.58}, "sites": [["Cu", "4e", 0.1152, 0.1861, 0.0526], ["H", "4e", 0.3088, 0.7381, 0.0249], ["H", "4e", 0.4108, -0.0093, 0.1146], ["H", "4e", 0.4423, 0.1705, 0.04], ["H", "4e", 0.497, 0.719, 0.1849], ["P", "4e", 0.0466, 0.5053, 0.817], ["O", "4e", 0.0779, 0.52, 0.6614], ["O", "4e", 0.0802, 0.6774, 0.9066], ["O", "4e", 0.1593, 0.1451, 0.4175], ["O", "4e", 0.3909, 0.1197, 0.1155], ["O", "4e", 0.4396, 0.7136, 0.5854], ["F", "4e", 0.1763, 0.5322, 0.2365]], "relaxed_in": "r²SCAN+rVV10", "starting_structure": "a measured one from the Crystallography Open Database"}, "values": {"gap_slope_with_pressure_meV_per_GPa": 11.6, "gap_slope_with_log_volume_eV": -0.39, "least_direct_gap_slope_with_log_volume_eV": -0.42, "log_moment_slope_with_log_volume": -0.07, "hydrostatic_bulk_modulus_GPa": 33.3}, "ground_state": {"method": "r²SCAN+rVV10", "program": "dft", "energy_above_hull_meV_per_atom": 0, "band_gap_eV": 1.76, "magnetic_order": "antiferromagnetic"}, "notes_on_the_results": {"notes": ["With 2% less and more volume (steps of 0.02 in ln V), and the shape and atoms relaxed, in the same magnetic order, the pressure changes by +0.70 and −0.63 GPa, which is a bulk modulus of 33.3 GPa. Each 1% of volume changes a by 0.38%, b by 0.30% and c by 0.25%, and the angles too.", "The r²SCAN+rVV10 gap changes by +8 meV when squeezed and by −7 meV when stretched, so dE/d ln V is −0.39 eV and dE/dP is 11.6 meV per GPa.", "The least direct gap changes by +9 meV when squeezed and by −8 meV when stretched, so its dE/d ln V is −0.42 eV and its dE/dP is 12.5 meV per GPa.", "The integral of the spin density's size, which is 0.09 μB per atom, changes by +0.14% when squeezed and by −0.14% when stretched, so d ln m/d ln V is −0.07.", "A slope of under 1 eV in the volume is within the method's error, so even its sign is unsure."]}, "run_times": {"this_property": ["r²SCAN+rVV10 relaxation in a fixed cell, 9 runs (48 atoms, 100 k-points, spin-polarised): from 81 s (2 steps) to 7.0 min (7 steps) on 16 vCPUs, summing to 28 min.", "r²SCAN+rVV10 single point with band energies, 3 runs (48 atoms, 100 k-points, spin-polarised): from 67 s (bands at 37 k-points) to 76 s (bands at 39 k-points) on 16 vCPUs (AMD EPYC), summing to 3.5 min.", "Together these used 8.4 vCPU-hours."]}}